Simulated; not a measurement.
{"formula": "Cs3Ce3PaSe8", "space_group": "R-3m", "property": "effective masses", "method": {"name": "r²SCAN+rVV10 without spin–orbit coupling or phonons, as the bare bands' conductivity masses, averaged over each edge's carriers at 300 K", "program": "The DFT code and BoltzTraP2 26.3.1"}, "notes": ["A carrier's mass is the harmonic mean over directions.", "The distance to the next band is the least at one k-point, among the states within 0.1 eV of the edge.", "A density-of-states mass is that of one band with both spins which would hold as many carriers.", "The moments are held in their order, which a real crystal may have lost at 300 K. Another order, even of nearly the same energy, can halve or double a heavy mass.", "Values are capped at 50 mₑ. A heavier mass is only rough, and the interpolation's noise can make it far too light.", "In reality an actinide's 5f bands are much changed by spin–orbit coupling and by correlation, which are left out, so the figures for any edge that is made of them are only a rough guide.", "The remaining notes are on the crystal's structure and ground state.", "Few compounds of Pa have been made, so a missing competing phase is likelier than usual.", "r²SCAN leaves the 4f electron of trivalent Ce at the Fermi level, which can make an insulator a metal. A partly filled 4f shell has several states in r²SCAN, and a calculation can end in one that is up to 0.1 eV per atom above the lowest.", "A partly filled 5f shell has several states in r²SCAN, and a calculation can end in one that is up to 0.1 eV per atom above the lowest, with another gap and another ranking of the magnetic orders.", "r²SCAN puts the filled 5f levels of protactinium too high and the empty ones too low, so the real gap may be much wider than r²SCAN's.", "r²SCAN+rVV10 can choose the wrong magnetic order, or give one to a crystal that really has none."], "caution": "Some of these results are doubtful; see the notes after them.", "structure": {"cell": {"a": 8.696, "c": 25.26}, "sites": [["Cs", "9d", 0.5, 0, 0.5], ["Ce", "9e", 0.5, 0, 0], ["Pa", "3a", 0, 0, 0], ["Se", "6c", 0, 0, 0.27], ["Se", "18h", 0.1608, 0.8392, 0.0619]], "relaxed_in": "r²SCAN+rVV10", "starting_structure": "a calculated one from the Alexandria database"}, "values": {"electron_mass_mₑ": 36, "electron_masses_by_direction_mₑ": {"in the ab plane": 35, "along c": 39}, "electron_density_of_states_mass_mₑ": 7.6, "effective_density_of_conduction_states_at_300_K_per_cm3": 5.3e+20, "conduction_bottom_at": "Γ", "distance_to_the_next_conduction_band_of_its_spin_eV": 0.0, "distance_to_the_conduction_bottom_of_the_other_spin_eV": 0.03, "hole_mass_mₑ": "over 50", "hole_masses_by_direction_mₑ": {"in the ab plane": "over 50", "along c": "over 50"}, "hole_density_of_states_mass_mₑ": 12, "effective_density_of_valence_states_at_300_K_per_cm3": 1e+21, "valence_top_at": "Γ", "distance_to_the_next_valence_band_of_its_spin_eV": 1.79, "distance_to_the_valence_top_of_the_other_spin_eV": 0.21}, "ground_state": {"method": "r²SCAN+rVV10", "program": "dft", "energy_above_hull_meV_per_atom": 11, "magnetic_order": "ferrimagnetic", "kind_of_order_is_decided_in_this_method": false}, "notes_on_the_results": {"notes": ["Holes, whose edge lies at Γ: 350 mₑ in the ab plane and 240 along c, with a harmonic mean of 300. Their density-of-states mass, that of one band with both spins which would hold as many carriers as all their valleys do, is 12.0 mₑ. At the edge's own wavevector, the next band of its spin lies 1.86 eV lower. Among the states within 0.1 eV of the edge, that vertical distance falls to about 1.79 eV. The other spin's edge lies about 0.21 eV lower.", "HSE06 puts a band edge in another valley, so the masses may differ from these.", "The gap of these bands, 0.72 eV, is well under HSE06's, 1.95, so their edges may be other states than the real ones, or have other shapes.", "The conduction band may be cerium's 4f, which r²SCAN misplaces.", "A check of the slopes at some points suggests that the interpolation makes the electrons about 11% too heavy.", "The remaining notes are on the crystal's structure and ground state.", "The ground state's moments on protactinium are the spins alone, without the orbital moments that spin–orbit coupling brings. The real moments on protactinium, and their order, may be quite different, or they may vanish.", "The magnetic order is undecided, since the lowest states are too close to rank with confidence."], "on_the_method": {"known_error": "We have no test on magnets or on bands as narrow as its electrons' and holes', whose masses depend strongly on the functional, and whose real carriers often hop as small polarons."}}, "run_times": {"this_property": ["r²SCAN+rVV10 single point with band energies, 6 runs (15 atoms, 128 k-points, spin-polarised): from 2.4 min (bands at 17 k-points) to 16 min (bands at 320 k-points) on 16 vCPUs (Intel Xeon), summing to 41 min.", "BoltzTraP2, band interpolation and Boltzmann transport (15 atoms, 22 bands, 106 irreducible k-points): 5 s on 4 vCPUs (Intel Xeon).", "Together these used 11 vCPU-hours."]}}